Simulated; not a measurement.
{"formula": "Ca2SnN", "space_group": "P2_1/m", "property": "magnetic ground state among collinear orders", "method": {"name": "r²SCAN", "program": "dft", "known_error": "On metals with no moment on V to Ni or in an f shell in our tests, it told rightly whether a magnet has a net moment or is an antiferromagnet in 4 of 7, gave moments to 7 of 18 that have no magnetic order, and made weak magnets' moments several times too large. Its competing phases and elements may have used any of our builds. Put on one zero, their energies agreed within 0.13 meV per atom in nine of ten, but about one magnetic run in fifty ended in another state."}, "notes": ["The moments are spins alone, and a site's is that within a sphere whose radius is about 0.4 of its atom's shortest bond.", "A label such as Ca1 counts that element's sites, in the structure's order.", "The values leave out spin–orbit coupling."], "caution": "Some of these results are doubtful; see the notes after them.", "structure": {"cell": {"a": 6.179, "b": 3.59, "c": 8.534, "beta": 104.68}, "sites": [["Ca", "2e", 0.0266, 0.25, 0.3448], ["Ca", "2e", 0.4643, 0.25, 0.6456], ["Sn", "2e", 0.3044, 0.25, 0.0083], ["N", "2e", 0.755, 0.25, 0.5061]], "relaxed_in": "r²SCAN", "starting_structure": "a calculated one from the Alexandria database"}, "values": {"magnetic_order": "antiferromagnetic", "kind_of_order_is_decided_in_this_method": true, "net_moment_μB_per_formula_unit": 0.0, "site_moments_μB": {"Ca1": [0.01, -0.01], "Ca2": [0.01, -0.01], "Sn": [0.13, -0.13], "N": [0.01, -0.01]}, "list_of_orders": [{"order": "the ground state's order (spins opposed in none of the Sn–Sn pairs at 3.04 Å, all at 4.14 Å and all at 8.32 Å)", "energy_meV_per_magnetic_atom": -1.8}, {"order": "spins opposed in none of the Sn–Sn pairs at 3.04 Å, all at 4.14 Å and none at 8.32 Å", "energy_meV_per_magnetic_atom": -1.7}, {"order": "spins opposed in none of the Sn–Sn pairs at 3.04 Å, none at 4.14 Å and all at 8.32 Å", "energy_meV_per_magnetic_atom": -0.1}, {"order": "parallel spins", "energy_meV_per_magnetic_atom": 0}]}, "ground_state": {"method": "r²SCAN", "program": "dft", "energy_above_hull_meV_per_atom": 64}, "notes_on_the_results": {"notes": ["By their coarse meshes of k-points, the list's energies can be several meV off.", "Another structure of this formula, one from Alexandria in space group Cmcm, lies 50 meV per atom below the crystal.", "Spins are parallel out to 3.59 Å, and opposed in all of the Sn–Sn pairs at 4.14 Å and in none at 5.92 Å. Each spin is spread over several atoms or lies between them. The spin density's absolute value adds up to 0.49 μB per formula unit, and the moments within atomic spheres, without their signs, to 0.16. The state that counts as parallel spins has a net moment of 0.50 μB per formula unit. DFT often gives a metal weak moments that the real one lacks, so this one's may not be real.", "This is the lowest state found from 21 collinear starts. The list's distances and energies, per Sn, are from rougher runs with fewer k-points, on the structure relaxed from parallel spins. With the full k-points, and relaxed only where that promised a gain, this state lies 5.2 meV per Sn below parallel spins. Relaxing this order promised next to no gain, so its structure is the one to which the parallel start relaxed. Most of the moment lies outside the spheres of the atoms that count as magnetic, so these energies aren't couplings between those atoms' spins. The list leaves out the starts that lost their opposed spins, or that were compared only on other k-points, and some higher states. On the structure relaxed from parallel spins, this order lies 5.2 meV per Sn below them with the full k-points, and 4.6 below them with a finer mesh.", "Another opposed order of its spins, which wasn't relaxed, may lie as low, and would have somewhat different moments and bands."]}}